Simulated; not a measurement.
{"formula": "RbFeTeO6", "space_group": "P312", "property": "Bader charges", "method": {"name": "r²SCAN+U (U = 2.5 eV on Fe), with Bader's analysis of the density", "program": "our DFT code", "known_error": "In our tests on over 100 crystals, our DFT code's and VASP's mean charges of an element differed by 0.01 e in the median, and by about 0.3 e at most, in perchlorates, where our DFT code's match a calculation with all the electrons."}, "notes": ["A Bader charge is not an oxidation state: in a salt it's usually smaller, and in an alloy it also counts how the atoms share the space.", "Our own script averages the atoms' charges, and gives any maximum of the density on a bond between two like atoms of a non-metal or metalloid to those atoms.", "The values leave out spin–orbit coupling.", "The remaining notes are on the crystal's structure and ground state.", "In our tests on oxides, the gap in r²SCAN with a U missed measured ones by 0.5 eV on average, and was about as often too wide as too narrow.", "r²SCAN+U can choose the wrong magnetic order, or give one to a crystal that really has none."], "caution": "The crystal's structure or ground state is in some doubt; see the notes after the results.", "structure": {"cell": {"a": 5.054, "c": 6.388}, "sites": [["Rb", "1a", 0, 0, 0], ["Fe", "1d", "1/3", "2/3", 0.5], ["Te", "1f", "2/3", "1/3", 0.5], ["O", "6l", 0.0089, 0.3885, 0.3328]], "relaxed_in": "r²SCAN+U (U = 2.5 eV on Fe)", "starting_structure": "a calculated one from the Alexandria database"}, "values": {"mean_charges_e": {"Rb": 0.92, "Fe": 2.0, "Te": 3.39, "O": -1.05}, "mean_basin_volumes_Å3": {"Rb": 27.0, "Fe": 6.4, "Te": 8.8, "O": 15.2}}, "ground_state": {"method": "r²SCAN+U", "program": "our DFT code", "energy_above_hull_meV_per_atom": 69, "magnetic_order": "ferromagnetic", "kind_of_order_is_decided_in_this_method": false}, "notes_on_the_results": {"notes": ["The basins leave out 5% of the cell, where the density is under 0.001 electrons per bohr³.", "The remaining notes are on the crystal's structure and ground state.", "The magnetic order is undecided, since the lowest states are too close to rank with confidence."]}, "run_times": {"this_property": ["Our DFT code, r²SCAN+U single point with Bader charges (9 atoms, 294 k-points, spin-polarised): 85 s on 4 vCPUs (Intel Xeon)."]}}